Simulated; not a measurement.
{"formula": "Ca2AgSb", "space_group": "P4/mmm", "property": "electric field gradients and quadrupole couplings", "method": {"name": "r²SCAN+rVV10", "program": "dft", "known_error": "In our tests on 74 crystals, 83 quadrupole couplings of various elements lay typically 10% from the measured ones, and within 25% four times in five, though small ones can be far off."}, "notes": ["The gradients are for atoms at rest. Vzz is the tensor's principal value of largest size. A coupling is the size of eQVzz/h, for the isotope's tabulated quadrupole moment Q (Stone, IAEA, INDC(NDS)-0833, 2021).", "Spin–orbit coupling is left out, which can move the gradients at and beside Sb. In our tests it moved some heavy elements' by next to nothing, and Bi's in Bi₂Se₃ by over half."], "caution": "Some of these results are doubtful; see the notes after them.", "structure": {"cell": {"a": 5.091, "c": 4.028}, "sites": [["Ca", "2e", 0, 0.5, 0.5], ["Ag", "1a", 0, 0, 0], ["Sb", "1c", 0.5, 0.5, 0]], "relaxed_in": "r²SCAN+rVV10", "starting_structure": "a calculated one from the Alexandria database"}, "values": {"sites": {"Ca": {"Vzz_1e21_V_per_m2": 0.49, "asymmetry": 0.88, "isotope": "43Ca", "quadrupole_coupling_size_MHz": 0.482, "highest_NQR_line_MHz": 0.095}, "Ag": {"Vzz_1e21_V_per_m2": -4.63, "asymmetry": 0.0}, "Sb": {"Vzz_1e21_V_per_m2": -14.9, "asymmetry": 0.0, "Vzz_axis": "along c", "isotope": "121Sb", "quadrupole_coupling_size_MHz": 195, "highest_NQR_line_MHz": 58.6}}}, "ground_state": {"method": "r²SCAN+rVV10", "program": "dft", "energy_above_hull_meV_per_atom": 137, "magnetic_order": "none"}, "notes_on_the_results": {"notes": ["By Löwdin's projections, Sb's p orbital along the axis of Vzz holds 1.41 electrons, and the two across it 1.36 each on average. These counts move charge from anions to cations, so they compare only between sites with like neighbours, and to about 0.03 electron. In our tests an imbalance of under 0.2 electron followed the gradient poorly.", "At Ca and Ag, a coarser mesh of k-points may change the gradient by up to a quarter, or by 0.04 × 10²¹ V/m² where it is small.", "Where the asymmetry is near 1, Vzz's sign and axis say little.", "The remaining notes are on the crystal's structure and ground state.", "Another structure of this formula, one built by analogy with a form of Ca₂AuSb, in space group Fm-3m, lies 31 meV per atom below the crystal."]}, "run_times": {"this_property": ["r²SCAN+rVV10 single point with electric field gradients, 2 runs (4 atoms): 13 s (3,584 k-points) and 27 s (9,196 k-points) on 16 vCPUs (Intel Xeon).", "r²SCAN+rVV10 single point (4 atoms, 1,944 k-points): 28 s on 4 vCPUs (Intel Xeon).", "Together these used 13 vCPU-minutes."]}}